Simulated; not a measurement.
{"formula": "ZrSnSe4", "space_group": "Imm2", "property": "lattice thermal conductivity", "of": {"temperature_K": 600}, "method": {"name": "the phonons' Boltzmann equation with three-phonon, four-phonon and isotope scattering, and wave-like tunnelling between branches, on forces from r²SCAN+rVV10", "program": "The DFT code, phono3py 4.13 and FourPhonon 1.3, with our own scripts for the force constants", "known_error": "In our test of r²SCAN+rVV10 near 300 K on 14 crystals of layers or chains, and none of molecules, it was typically a factor of 1.4 from the measured value, and mostly too high."}, "notes": ["The crystal is taken as perfectly ordered, and any mixing of its elements on one kind of site, as in a solid solution, would usually lower the conductivity, and greatly if their masses differ widely.", "The conductivity is a mean over directions, for the perfect lattice as it is at 0 K, whether or not that survives to this temperature.", "The force constants were fitted to the forces in 244 randomly displaced supercells, with Born charges found by perturbation theory with r²SCAN.", "Across weak bonds the value is the least sure: in three layered crystals, other random supercells moved it by 11 to 24%, and the ratio of the best direction to the worst by up to 37%.", "The strongest bonds set the cubic forces' share, which says little of a loosely held atom.", "The carriers' medians are weighted by the heat that each mode carries, and that of the free path needn't be the product of the other two. These medians follow whichever modes still carry the heat, so more scattering can raise them.", "The carriers' speed along a direction is only its part that way, and the figures that name no direction are of the mean.", "Branches are counted from the lowest at each wavevector.", "The phonons' mesh has 2,210 wavevectors, and a listed mode's share of the heat is that of all its equivalent wavevectors together. The modes nearest Γ also stand for the longer waves that the mesh misses, so their shares, and those of the lowest frequencies, depend on the mesh. The four-phonon rates are sampled at random, so the lifetime and share of a mode that is scattered mostly that way can be far off.", "Tunnelling between branches is in the conductivity, and is left out of the shares of the heat and of the medians.", "An element's sites are numbered in the order in which the structure lists them.", "Wavevectors q are in the reciprocal axes of the conventional cell.", "The values leave out spin–orbit coupling."], "caution": "Some of these results are doubtful; see the notes after them.", "structure": {"cell": {"a": 3.801, "b": 5.611, "c": 14.906}, "sites": [["Zr", "2a", 0, 0, 0], ["Sn", "2a", 0, 0, 0.317], ["Se", "2b", 0, 0.5, 0.3698], ["Se", "2b", 0, 0.5, 0.946], ["Se", "4d", 0, 0.2901, 0.6108]], "relaxed_in": "r²SCAN+rVV10", "starting_structure": "a calculated one, made by putting other elements into a structure from the Materials Project or the Crystallography Open Database and relaxing it with the learned potential PET-OMat"}, "values": {"conductivity_W_per_m_K": 1.5, "conductivity_by_axis_W_per_m_K": {"a": 2.5, "b": 1.5, "c": 0.45}, "isotopically_pure_conductivity_W_per_m_K": 1.5, "conductivity_in_100_nm_grains_W_per_m_K": 1.2, "conductivity_by_axis_within_one_100_nm_grain_W_per_m_K": {"a": 1.9, "b": 1.2, "c": 0.32}, "frequency_below_which_heat_is_carried_in_100_nm_grains_cm-1": {"50%": 43, "90%": 86}, "percent_of_heat_by_the_lowest_three_branches_in_100_nm_grains": 76, "lattice_thermal_diffusivity_mm2_per_s": 0.95, "isochoric_heat_capacity_MJ_per_m3_K": 1.55, "heat_carriers": {"median_free_path_nm": 14, "median_speed_km_per_s": 1.9, "median_lifetime_ps": 6.5, "percent_of_heat_capacity_that_carries_half_the_heat": 1.3}, "heat_carriers_along_the_best_direction": {"median_speed_km_per_s": 1.9, "median_lifetime_ps": 5.9, "percent_of_heat_capacity_that_carries_half_the_heat": 0.95}, "heat_carriers_along_the_worst_direction": {"median_speed_km_per_s": 1.3, "median_lifetime_ps": 18, "percent_of_heat_capacity_that_carries_half_the_heat": 0.11}, "frequency_below_which_heat_is_carried_cm-1": {"50%": 35, "90%": 83}, "percent_of_heat_by_frequency_cm-1": {"0 to 20": 23, "20 to 40": 33, "40 to 60": 22, "60 to 80": 12, "80 to 100": 5, "100 to 120": 2, "over 120": 4}, "percent_of_heat_by_branch": {"1": 27, "2": 25, "3": 29, "4": 3, "5": 5, "6": 5, "7 to 18": 7}, "modes_that_carry_the_most_heat": [{"branch": 3, "at": "q = (1/17, 0, 0)", "equivalent_wavevectors": 2, "frequency_cm-1": 21, "speed_km_per_s": 4.0, "lifetime_ps": 50, "percent_of_heat": 3.1}, {"branch": 2, "at": "q = (0, 1/13, 0)", "equivalent_wavevectors": 2, "frequency_cm-1": 9, "speed_km_per_s": 2.0, "lifetime_ps": 220, "percent_of_heat": 2.8}, {"branch": 3, "at": "q = (1/17, 1/13, 1/5)", "equivalent_wavevectors": 8, "frequency_cm-1": 27, "speed_km_per_s": 3.6, "lifetime_ps": 18, "percent_of_heat": 2.5}, {"branch": 3, "at": "q = (1/17, 0, 1/5)", "equivalent_wavevectors": 4, "frequency_cm-1": 24, "speed_km_per_s": 3.8, "lifetime_ps": 24, "percent_of_heat": 2.0}, {"branch": 3, "at": "q = (1/17, 1/13, 0)", "equivalent_wavevectors": 4, "frequency_cm-1": 26, "speed_km_per_s": 3.7, "lifetime_ps": 24, "percent_of_heat": 2.0}, {"branch": 1, "at": "q = (1/17, 0, 1/5)", "equivalent_wavevectors": 4, "frequency_cm-1": 11, "speed_km_per_s": 2.0, "lifetime_ps": 70, "percent_of_heat": 1.7}, {"branch": 2, "at": "q = (1/17, 0, 0)", "equivalent_wavevectors": 2, "frequency_cm-1": 11, "speed_km_per_s": 2.1, "lifetime_ps": 96, "percent_of_heat": 1.6}, {"branch": 3, "at": "q = (0, 0, 1/5)", "equivalent_wavevectors": 2, "frequency_cm-1": 10, "speed_km_per_s": 2.3, "lifetime_ps": 80, "percent_of_heat": 1.3}], "heat_capacity_weighted_anharmonic_linewidth_percent_of_frequency": 7.2, "cubic_forces_at_classical_thermal_displacements_percent_of_harmonic": 26, "four_phonon_percent_of_heat_carrying_phonons_scattering": 18, "tunnelling_percent_of_conductivity": 9}, "ground_state": {"method": "r²SCAN+rVV10", "program": "dft", "energy_above_hull_meV_per_atom": 58, "magnetic_order": "none"}, "notes_on_the_results": {"notes": ["The conductivity would be 27% higher without four-phonon scattering, and 3% lower in the relaxation-time approximation.", "Our own correction for the longest sound waves, which phono3py's mesh samples poorly, gives 9% of the conductivity.", "The grains' walls are taken to scatter every phonon. The conductivity in grains includes 0.14 W/(m K) of tunnelling, which was calculated again with the walls' scattering added to the modes' widths. The values by axis within one grain include tunnelling.", "Tunnelling isn't calculated again for the mean values without four-phonon scattering and with one isotope of each element, but is held at 0.14 W/(m K).", "By the fitted force constants, the lowest optical mode at Γ is 48 cm⁻¹, moving the atoms mostly along b, with 68% of its kinetic energy on Sn and 22% on Se (20% on Se3); and the lowest mode of the waves that double the cell, at the zone-boundary point q = (0, 0, 1), is 12 cm⁻¹, moving the atoms mostly along b, with 57% of its kinetic energy on Se (25% on Se3 and 16% on Se1), 25% on Sn and 18% on Zr. Under 40 cm⁻¹ the fit can be off by tens of cm⁻¹, and can hide a weak instability. A mode can be low because its atoms are heavy, so these shares needn't show which atom is held most loosely.", "At 600 K its phonons are strongly damped. Heat then also shifts their frequencies, which is left out, and can change the value by a third or more.", "In its harmonic spectrum, by frozen waves, a mode at Γ or on the zone's boundary is too soft, beside the calculation's noise, to be sure of its frequency or that it's real.", "The remaining notes are on the crystal's structure and ground state.", "In r²SCAN+rVV10, a gap as narrow as this crystal's is often half the real one, or less."]}, "run_times": {"this_property": ["Drawing of randomly displaced supercells: 1 s on 4 vCPUs (Intel Xeon).", "r²SCAN+rVV10 single point, 4 runs: from 18 s (18 atoms, 12 k-points) to 26 s (30 atoms, 6 k-points) on 4 vCPUs (AMD EPYC), summing to 88 s.", "r²SCAN+rVV10 single point, 244 runs: from 7 s (18 atoms, 36 k-points) to 31 s (30 atoms, 24 k-points) on 16 vCPUs, summing to 65 min.", "r²SCAN DFPT permittivity and Born charges with their ground state (6 atoms, 200 k-points, 1,350-point k-mesh for the density and further k-points of its own for the field's response): 81 s on 16 vCPUs (AMD EPYC).", "phono3py and FourPhonon, phonon Boltzmann transport with three-phonon scattering and randomly sampled four-phonon processes, after a fit of force constants to given forces (6 atoms, 2,210 three-phonon q-points): 10 min on 16 vCPUs (AMD EPYC).", "Together these used 21 vCPU-hours."]}}